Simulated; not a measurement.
{"formula": "NaLaP2O7", "space_group": "Pnma", "property": "orbital make-up of the electronic states", "method": {"name": "r²SCAN, with Löwdin's projections of the states", "program": "our DFT code", "known_error": "In our tests on 61 crystals, our DFT code and VASP agreed within 0.05 eV on a centre and 1 point on a share nine times in ten, but another choice of orbitals often changes a share by 10 to 60% of itself, and typically moves a centre by 0.1 eV, or by 0.3 for an early metal's d and 0.7 for a metal's p."}, "notes": ["Our DFT code projects the states on free atoms' orbitals, made orthogonal by Löwdin's method, and our own script averages over energy, so counts and shares are approximate.", "A shell's centre is the mean energy of the middle 80% of its filled states, over all its element's atoms, and its marks are the means around their 10% and 90% points. Its count includes its share of the bonds, so a formally empty shell has one too.", "What a shell has below the lowest energy that is counted, as in the 2s bands of N, O and F, is left out, so its count can be short.", "Energies are from the valence-band top, and states are counted down to −12 eV. A shell may have gaps between its marks, so its centre is a mean and needn't be a level. Weight in a distant band can pull a mark far out, and the centre too.", "The shares of the highest filled and the lowest empty state are means over any states that are degenerate with them. Those within 0.3 eV can differ, since a flatter band nearby can outweigh that state.", "The rest of the states lies in shells that aren't named, such as most elements' outer s, or in no orbital, as between the atoms. Most metals' empty p shells aren't projected on, so their neighbours' counts and shares take in part of that weight.", "The d shell of La is wide enough to take in part of the neighbours' states, so its weight in the filled states can be too high.", "The f shell of La is empty in the free atom, so its count is mixed in from other states, and its weight in the filled states depends much on the projection.", "r²SCAN puts the empty f levels of La too low, so their share of the lowest empty states can be too high.", "The remaining notes are on the crystal's structure and ground state.", "The gap in r²SCAN is typically 20 to 30% too narrow, by our tests."], "structure": {"cell": {"a": 8.654, "b": 5.324, "c": 12.733}, "sites": [["Na", "4c", 0.1203, 0.25, 0.0792], ["La", "4c", 0.1803, 0.25, 0.764], ["P", "4c", 0.0176, 0.25, 0.3194], ["P", "4c", 0.2681, 0.25, 0.4673], ["O", "4c", 0.0866, 0.25, 0.4362], ["O", "4c", 0.2697, 0.25, 0.5856], ["O", "4c", 0.3439, 0.25, 0.1746], ["O", "8d", 0.0735, 0.0094, 0.2659], ["O", "8d", 0.1583, 0.5148, 0.9216]], "relaxed_in": "r²SCAN", "starting_structure": "a calculated one from the Materials Project"}, "values": {"filled_shells": {"La 5d": {"electrons_per_atom": 1.0, "centre_eV": -3.35, "lower_mark_eV": -6.0, "upper_mark_eV": -1.0}, "La 4f": {"electrons_per_atom": 0.2, "centre_eV": -2.14, "lower_mark_eV": -5.3, "upper_mark_eV": -0.5}, "P 3p": {"electrons_per_atom": 1.1, "centre_eV": -5.03, "lower_mark_eV": -8.4, "upper_mark_eV": -2.6}, "O 2p": {"electrons_per_atom": 5.0, "centre_eV": -2.61, "lower_mark_eV": -6.0, "upper_mark_eV": -0.6}}, "shares_within_0.3_eV_of_the_valence_band_top_percent": {"O 2p": 97, "La 5d": 1, "La 4f": 1, "the rest": 1}, "shares_within_0.3_eV_of_the_conduction_band_bottom_percent": {"La 4f": 98, "O 2p": 1, "La 5d": 1, "the rest": 1}, "shares_of_the_highest_filled_state_percent": {"O 2p": 99, "the rest": 1}, "shares_of_the_lowest_empty_state_percent": {"La 4f": 99, "the rest": 1}}, "ground_state": {"method": "r²SCAN", "program": "our DFT code", "energy_above_hull_meV_per_atom": 0, "magnetic_order": "none"}, "run_times": {"this_property": ["Our DFT code, r²SCAN single point with density of states (44 atoms, 45 k-points, 385-point k-mesh for the density of states): 76 s on 16 vCPUs (AMD EPYC)."]}}